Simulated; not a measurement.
{"formula": "MgCrVS4", "space_group": "Imma", "property": "relaxed structure and formation energy", "method": {"name": "r²SCAN", "program": "dft", "known_error": "On compounds other than oxides and halides in our tests, it missed measured formation enthalpies by 0.06 eV per atom and volumes by 1.6% on average. Its competing phases and elements may have used any of our builds. Put on one zero, their energies agreed within 0.13 meV per atom in nine of ten, but about one magnetic run in fifty ended in another state."}, "notes": ["A learned potential took the relaxation's first steps, and DFT finished it. No distortion of lower symmetry was looked for, except any that an order of spins or orbitals brings, so the crystal may be unstable against one.", "The hull is built from a list of measured and predicted phases of these elements, in the same method. Most of those were relaxed by a learned potential and then loosely by DFT, which in a few left the potential's cell as it was.", "In our tests the cohesive energies of 22 transition metals missed by 0.4 eV per atom on average, and a compound carries its elements' errors in proportion.", "A label such as S1 counts that element's sites, in the structure's order.", "Our list of phases has no other structure of this formula, so none was compared.", "The relaxed crystal is itself among the listed phases, one from the Materials Project.", "r²SCAN can choose the wrong magnetic order, or give one to a crystal that really has none."], "caution": "Some of these results are doubtful; see the notes after them.", "structure": {"cell": {"a": 7.116, "b": 7.211, "c": 10.395}, "sites": [["Mg", "4e", 0, 0.25, 0.6254], ["Cr", "4a", 0, 0, 0], ["V", "4c", 0.25, 0.25, 0.25], ["S", "8h", 0, 0.0186, 0.2335], ["S", "8i", 0.2272, 0.25, 0.0131]], "relaxed_in": "r²SCAN", "before_relaxation": {"source": "a calculated one from the Alexandria database", "space_group": "Imm2", "cell": {"a": 7.091, "b": 7.252, "c": 10.366}, "sites": [["Mg", "2a", 0, 0, 0], ["Mg", "2b", 0, 0.5, 0.2542], ["Cr", "4d", 0, 0.2456, 0.6158], ["V", "4c", 0.2684, 0, 0.3704], ["S", "4c", 0.2319, 0, 0.6051], ["S", "4c", 0.2788, 0, 0.1335], ["S", "4d", 0, 0.2187, 0.3831], ["S", "4d", 0, 0.2603, 0.8513]]}}, "values": {"formation_energy_eV_per_atom": -1.274, "energy_above_hull_meV_per_atom": 31, "cohesive_energy_eV_per_atom": 4.37, "band_gap_eV": 0.1, "gap_is_direct": false, "least_direct_gap_eV": 0.43, "density_g_per_cm3": 3.18, "volume_Å3_per_atom": 19.05, "magnetic_order": "ferromagnetic", "kind_of_order_is_decided_in_this_method": true, "net_moment_μB_per_formula_unit": 5.0, "dimensions_of_bonding": 3, "is_polar": false, "nearest_neighbours_Å": {"Mg–S": 2.42, "Cr–S": 2.43, "V–S": 2.44}, "neighbours": {"Mg": "4 S (2 at 2.42 and 2 at 2.43 Å) [MgS₄ tetrahedron]", "Cr": "6 S at 2.43 Å [CrS₆ octahedron, angles 84 to 96°]", "V": "6 S (4 at 2.44 and 2 at 2.47 Å) [VS₆ octahedron, angles 83 to 97°]", "S1": "1 Mg at 2.43 Å, 1 Cr at 2.43 Å and 2 V at 2.44 Å", "S2": "1 Mg at 2.42 Å, 2 Cr at 2.43 Å and 1 V at 2.47 Å"}, "shortest_distances_of_other_pairs_Å": {"V–V": 3.56, "Cr–Cr": 3.61, "Cr–V": 3.63}, "lowest_mixture_of_other_formulas": [{"formula": "MgCr2S4", "space_group": "Fd-3m", "share_of_atoms": 0.5, "formation_energy_eV_per_atom": -1.248, "structure_is_from": "the Materials Project"}, {"formula": "V5S8", "space_group": "C2/m", "share_of_atoms": 0.232, "formation_energy_eV_per_atom": -1.2, "structure_is_from": "the Materials Project"}, {"formula": "MgS", "space_group": "Fm-3m", "share_of_atoms": 0.143, "formation_energy_eV_per_atom": -1.677, "structure_is_from": "the Materials Project"}, {"formula": "V3S4", "space_group": "C2/m", "share_of_atoms": 0.125, "formation_energy_eV_per_atom": -1.304, "structure_is_from": "the Materials Project"}], "energy_above_that_mixture_meV_per_atom": 31}, "notes_on_the_results": {"notes": ["The crystal's relaxation began in space group Imm2 with 14 atoms in the primitive cell, and ended within 0.03 Å of the higher symmetry of space group Imma.", "Through its 4 S, Mg shares corners with 6 Cr and 6 V. Through its 6 S, Cr shares edges with 2 Cr and 4 V, and corners with 6 Mg. Through its 6 S, V shares edges with 4 Cr and 2 V, and corners with 6 Mg.", "The formation energy is relative to hcp Mg, antiferromagnetic bcc Cr, bcc V and orthorhombic S₈.", "A distortion to a lower symmetry strains the crystal by up to 0.5%, which is averaged out in the structure that is given.", "The band gap is indirect, from a point near k = (0.32, 0.3, 0.82) to Γ. Both edges of the gap belong to the majority spin. The least direct gap within one spin lies at a point near k = (0.19, 0.25, 0.5). Here k is in the reciprocal axes of the conventional cell.", "Calculated moments can open a gap as narrow as this crystal's in one that is really a metal, as r²SCAN's do in TaSe₂, though a real gap may also be wider."]}, "run_times": {"relaxation_and_ground_state": ["The learned potential PET-OMat, first guess at the structure, which DFT may not use (14 atoms): 11 s on 4 vCPUs (Intel Xeon).", "r²SCAN single point, 2 runs (14 atoms): 22 s (48 k-points, spin-polarised) and 23 s (200 k-points, light settings) on 4 vCPUs (AMD EPYC).", "r²SCAN single point, 21 runs (spin-polarised): from 12 s (14 atoms, 200 k-points, light settings) to 2.2 min (28 atoms, 192 k-points) on 16 vCPUs (AMD EPYC), summing to 14 min.", "r²SCAN relaxation, 9 runs (spin-polarised): from 30 s (14 atoms, 7×7×7 k-mesh, 2 steps) to 2.2 min (28 atoms, 192 k-points, 2 steps) on 16 vCPUs (AMD EPYC), summing to 7.5 min.", "r²SCAN single point with band energies, 3 runs (14 atoms, 144 k-points, spin-polarised): from 32 s (bands at 15 k-points) to 49 s (bands at 142 k-points) on 16 vCPUs (AMD EPYC), summing to 1.9 min.", "Together these used 6.3 vCPU-hours."]}}